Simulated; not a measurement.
{"material": "amorphous B₀.₆Nd₀.₄O₁.₅ on GaN", "family": "amorphous insulators on GaN and silicon carbide", "design": {"channel": "GaN", "host": "B", "guest": "Nd", "share": 0.4, "nitrogen": 0}, "what": "one cell of amorphous B₀.₆Nd₀.₄O₁.₅", "formula": "Nd18B28O69", "method": "Quenched from the melt with the learned potential PET-MAD, which also gave the vibrations, and relaxed with its cell in r²SCAN (our DFT code). The gap with vibrations is from one snapshot, so its difference from the gap at rest is noisy. A gap is at Γ. It passes over one filled level for every 20 anions, and up to as many empty ones that are spread over fewer than ten atoms. The optical permittivity is from r²SCAN in VASP.", "check_against_measurements": {"summary": "Barriers for holes were compared with 18 photoemission values from three groups, mostly of simple oxides on GaN. A change of insulator within one group's values was 0.63 eV off, against 1.03 eV for predicting no change, but among the metal oxides alone it was hardly better than predicting no change. Barriers for electrons failed the same check (1.6 eV off, no better than no change), and oxynitrides, the interface's own dipole and the other properties are unchecked.", "properties": {"barrier for holes": {"bar": "missed, with an error in a change of 0.63 eV, where 0.5 was allowed and predicting no change gives 1.03", "least_change_taken_as_resolved": "0.65 eV"}}, "failed": {"barrier for electrons": "an error in a change of 1.63 eV, against a bar of 0.50 and 1.60 for predicting no change"}}, "known_limit": "Against 12 measured cases on GaN and SiC, ten of this method's conduction edges were within about 0.8 eV, as often high as low. MgO's was about 3 eV too low, and that of an oxide of Al and Ti 1.5 eV too high. So a change in the barrier for electrons between insulators was no better than predicting none. Where our DFT code holds a lanthanide's 4f shell in the core, it uses pslibrary's PAW files with an added f projector. That projector was set by agreement with VASP, so a repeat in VASP isn't wholly independent.", "caveats": ["The learned potential treated Nd as La. DFT has Nd with its 4f shell in the core, so the edges leave out any 4f levels.", "By our own rule, a cell is partly crystallised if its cations' strongest Bragg peak is over half a perfect crystal's. Glassy ones have 0.15 to 0.4 of it, and some lie between.", "The hybrid's gaps of these glasses can miss those of real films by about 2 eV either way. Silica's is 9.9 eV against a measured 8.9 (Afanas'ev and Stesmans, 2000), and MgO's barriers on GaN are 2.3 eV for holes and 0.1 for electrons, against a measured 1.2 and 2.8 (Supardan and colleagues, 2019)."], "quench_ps": 13.8, "partly_crystallised": false, "density_g_cm3": 4.612, "optical_permittivity_zz": 3.17, "gap_ev": {"r2scan": 4.867, "hse06": 5.967, "dielectric_dependent_pbe0": 7.351, "dielectric_dependent_pbe0_with_vibrations": 7.065}, "cations": {"B": {"anions_around": 2.929, "median_bond_angstrom": 1.37}, "Nd": {"anions_around": 8.111, "median_bond_angstrom": 2.489}}, "largest_force_left_ev_angstrom": 0.028, "structure_from_learned_potential": {"lattice_angstrom": [[11.558, 0.0, 0.0], [0.0, 11.558, 0.0], [0.0, 0.0, 11.558]], "sites_fractional": [["O", 0.6682, 0.0975, 0.8193], ["O", 0.8348, 0.3564, 0.4424], ["O", 0.0525, 0.0543, 0.7512], ["O", 0.0309, 0.5774, 0.7106], ["B", 0.0154, 0.1965, 0.2289], ["B", 0.2855, 0.4861, 0.2611], ["B", 0.7433, 0.4218, 0.3831], ["B", 0.0219, 0.3924, 0.0407], ["O", 0.806, 0.0094, 0.2218], ["Nd", 0.9814, 0.9883, 0.3504], ["O", 0.8725, 0.8077, 0.0465], ["B", 0.4808, 0.1468, 0.1256], ["Nd", 0.6991, 0.0802, 0.5406], ["O", 0.7406, 0.4118, 0.6924], ["B", 0.2015, 0.9873, 0.4992], ["Nd", 0.5492, 0.4953, 0.6172], ["B", 0.4128, 0.3731, 0.3998], ["O", 0.393, 0.7666, 0.3036], ["O", 0.0188, 0.781, 0.3892], ["B", 0.8074, 0.4433, 0.01], ["O", 0.8838, 0.8924, 0.8308], ["B", 0.7458, 0.7442, 0.6671], ["O", 0.4179, 0.0568, 0.136], ["B", 0.3056, 0.6514, 0.5652], ["O", 0.7275, 0.407, 0.2703], ["O", 0.6917, 0.4987, 0.4552], ["B", 0.5556, 0.2233, 0.3738], ["Nd", 0.1089, 0.3706, 0.387], ["O", 0.2054, 0.6433, 0.6286], ["O", 0.0992, 0.3752, 0.1248], ["O", 0.8319, 0.6861, 0.7176], ["O", 0.0728, 0.5248, 0.518], ["O", 0.1952, 0.2024, 0.7353], ["B", 0.4297, 0.2861, 0.8606], ["O", 0.3123, 0.3903, 0.3343], ["O", 0.7962, 0.2165, 0.6647], ["O", 0.5466, 0.2324, 0.124], ["O", 0.6141, 0.2772, 0.5932], ["O", 0.4715, 0.556, 0.983], ["B", 0.1581, 0.7726, 0.0232], ["Nd", 0.985, 0.9946, 0.983], ["Nd", 0.6579, 0.8492, 0.0641], ["O", 0.845, 0.1538, 0.9117], ["Nd", 0.6506, 0.7352, 0.3802], ["O", 0.93, 0.2757, 0.2845], ["O", 0.6301, 0.6844, 0.1768], ["O", 0.4714, 0.1645, 0.8595], ["O", 0.0875, 0.0049, 0.5493], ["Nd", 0.5692, 0.4985, 0.1701], ["O", 0.408, 0.3881, 0.5138], ["Nd", 0.5079, 0.8298, 0.6904], ["B", 0.5532, 0.1034, 0.7942], ["Nd", 0.966, 0.6719, 0.8855], ["O", 0.662, 0.695, 0.6013], ["O", 0.1797, 0.0807, 0.9043], ["O", 0.8338, 0.5262, 0.9326], ["O", 0.2995, 0.0202, 0.5508], ["O", 0.3107, 0.8196, 0.7781], ["B", 0.9193, 0.7306, 0.3561], ["B", 0.4001, 0.6757, 0.3787], ["O", 0.5097, 0.3322, 0.3419], ["Nd", 0.1805, 0.7415, 0.2657], ["O", 0.2467, 0.6269, 0.8566], ["B", 0.8476, 0.9106, 0.7247], ["O", 0.6619, 0.1847, 0.3471], ["O", 0.9778, 0.142, 0.1341], ["O", 0.5597, 0.6314, 0.7994], ["O", 0.4075, 0.6568, 0.6203], ["Nd", 0.9019, 0.3257, 0.8106], ["O", 0.7683, 0.9312, 0.4059], ["O", 0.0204, 0.8783, 0.1704], ["O", 0.8798, 0.7411, 0.2406], ["B", 0.135, 0.2651, 0.6439], ["B", 0.1485, 0.1129, 0.7986], ["O", 0.1031, 0.1701, 0.3004], ["O", 0.7402, 0.8674, 0.6812], ["B", 0.2732, 0.7188, 0.8048], ["O", 0.198, 0.2745, 0.5458], ["O", 0.1082, 0.8307, 0.9319], ["O", 0.0545, 0.4269, 0.9305], ["O", 0.702, 0.4015, 0.0366], ["B", 0.5164, 0.5934, 0.8917], ["B", 0.9263, 0.8077, 0.1514], ["Nd", 0.3898, 0.2062, 0.6167], ["B", 0.02, 0.0116, 0.6465], ["B", 0.1046, 0.5789, 0.6189], ["B", 0.738, 0.1013, 0.9171], ["O", 0.3645, 0.3171, 0.95], ["O", 0.5321, 0.8827, 0.4984], ["O", 0.1141, 0.6691, 0.0619], ["Nd", 0.4176, 0.9649, 0.3655], ["B", 0.7159, 0.3007, 0.6487], ["O", 0.4889, 0.6017, 0.3885], ["O", 0.4507, 0.3488, 0.7628], ["B", 0.7293, 0.9607, 0.2956], ["O", 0.8468, 0.6742, 0.4274], ["O", 0.6205, 0.922, 0.2609], ["O", 0.2978, 0.6629, 0.4466], ["O", 0.9003, 0.3718, 0.0545], ["O", 0.0304, 0.3089, 0.6628], ["B", 0.8782, 0.2543, 0.3938], ["Nd", 0.343, 0.9543, 0.9573], ["O", 0.5191, 0.0496, 0.6945], ["O", 0.1814, 0.5344, 0.2824], ["O", 0.2512, 0.8224, 0.0818], ["Nd", 0.7612, 0.2197, 0.1497], ["O", 0.8819, 0.1517, 0.4438], ["O", 0.2002, 0.9389, 0.3908], ["Nd", 0.8683, 0.5398, 0.5757], ["Nd", 0.2516, 0.4721, 0.9984], ["O", 0.4825, 0.1509, 0.4354], ["O", 0.5152, 0.8759, 0.9217], ["O", 0.3567, 0.5154, 0.1755], ["O", 0.7038, 0.0529, 0.0172], ["O", 0.9078, 0.9698, 0.6368]]}, "structure_after_r2scan": {"lattice_angstrom": [[11.574, 0.426, 0.083], [0.426, 11.109, -0.25], [0.083, -0.25, 11.234]], "sites_fractional": [["O", 0.6675, 0.0753, 0.8205], ["O", 0.849, 0.3646, 0.4342], ["O", 0.0483, 0.0745, 0.7717], ["O", 0.0374, 0.6002, 0.6996], ["B", 0.0212, 0.1745, 0.2118], ["B", 0.2756, 0.4923, 0.2624], ["B", 0.7565, 0.4332, 0.3766], ["B", 0.0261, 0.3758, 0.0438], ["O", 0.8374, 0.0287, 0.2188], ["Nd", 0.9953, 0.9835, 0.3743], ["O", 0.8678, 0.7837, 0.0622], ["B", 0.4515, 0.191, 0.1141], ["Nd", 0.6865, 0.0754, 0.5351], ["O", 0.7417, 0.4202, 0.6915], ["B", 0.2168, 0.9865, 0.5118], ["Nd", 0.5553, 0.5192, 0.5825], ["B", 0.3989, 0.3894, 0.4122], ["O", 0.4024, 0.7852, 0.2857], ["O", 0.0366, 0.7733, 0.3995], ["B", 0.8127, 0.4477, 0.0131], ["O", 0.8789, 0.8858, 0.8303], ["B", 0.7335, 0.7534, 0.6682], ["O", 0.4195, 0.0801, 0.1476], ["B", 0.3055, 0.662, 0.5432], ["O", 0.7266, 0.4064, 0.2662], ["O", 0.712, 0.5256, 0.4492], ["B", 0.5518, 0.241, 0.3835], ["Nd", 0.1002, 0.3682, 0.3575], ["O", 0.2053, 0.6487, 0.6021], ["O", 0.1021, 0.3742, 0.1335], ["O", 0.8075, 0.6808, 0.7277], ["O", 0.0702, 0.5206, 0.5046], ["O", 0.1745, 0.2222, 0.7206], ["B", 0.4035, 0.2423, 0.9157], ["O", 0.308, 0.3905, 0.3316], ["O", 0.7716, 0.2092, 0.6755], ["O", 0.5476, 0.2458, 0.1404], ["O", 0.5899, 0.3032, 0.6162], ["O", 0.4627, 0.5072, 0.9807], ["B", 0.1563, 0.7669, 0.0105], ["Nd", 0.9461, 0.9776, 0.0101], ["Nd", 0.6575, 0.8209, 0.0409], ["O", 0.8214, 0.1611, 0.9274], ["Nd", 0.6741, 0.7469, 0.3699], ["O", 0.9268, 0.2507, 0.2743], ["O", 0.6347, 0.6746, 0.1688], ["O", 0.4804, 0.1396, 0.8964], ["O", 0.1046, 0.0051, 0.5694], ["Nd", 0.5592, 0.4951, 0.1733], ["O", 0.3823, 0.4161, 0.5282], ["Nd", 0.4825, 0.857, 0.6734], ["B", 0.5531, 0.0945, 0.8031], ["Nd", 0.9576, 0.6771, 0.8756], ["O", 0.6397, 0.717, 0.6089], ["O", 0.2335, 0.0839, 0.8652], ["O", 0.8438, 0.5221, 0.9278], ["O", 0.3163, 0.0175, 0.5621], ["O", 0.3079, 0.8192, 0.7917], ["B", 0.9348, 0.7256, 0.3805], ["B", 0.4149, 0.6934, 0.3611], ["O", 0.5117, 0.3625, 0.365], ["Nd", 0.1925, 0.7423, 0.2537], ["O", 0.2736, 0.6052, 0.8394], ["B", 0.8523, 0.9117, 0.7197], ["O", 0.66, 0.1923, 0.3602], ["O", 0.0064, 0.1455, 0.098], ["O", 0.5391, 0.5784, 0.7884], ["O", 0.4031, 0.6799, 0.6029], ["Nd", 0.8901, 0.3134, 0.8155], ["O", 0.7886, 0.9349, 0.3938], ["O", 0.0165, 0.8571, 0.1816], ["O", 0.8892, 0.7179, 0.2612], ["B", 0.1114, 0.2786, 0.6258], ["B", 0.1571, 0.1261, 0.7901], ["O", 0.1048, 0.1428, 0.2885], ["O", 0.7503, 0.8792, 0.6643], ["B", 0.2891, 0.7092, 0.8052], ["O", 0.1791, 0.2754, 0.5263], ["O", 0.0875, 0.8267, 0.9315], ["O", 0.0631, 0.3853, 0.9278], ["O", 0.7059, 0.4107, 0.0319], ["B", 0.5014, 0.5398, 0.8827], ["B", 0.9265, 0.7833, 0.1677], ["Nd", 0.3699, 0.2297, 0.6282], ["B", 0.0281, 0.0163, 0.6648], ["B", 0.1061, 0.5882, 0.5991], ["B", 0.7345, 0.0839, 0.9196], ["O", 0.3704, 0.2583, 0.0352], ["O", 0.5515, 0.912, 0.4765], ["O", 0.1319, 0.6523, 0.0428], ["Nd", 0.4176, 0.9889, 0.3502], ["B", 0.6995, 0.3092, 0.6611], ["O", 0.5097, 0.6202, 0.3797], ["O", 0.366, 0.3172, 0.8329], ["B", 0.7588, 0.9661, 0.2782], ["O", 0.8606, 0.6913, 0.4629], ["O", 0.6611, 0.9191, 0.2326], ["O", 0.309, 0.6706, 0.4201], ["O", 0.9034, 0.3736, 0.0641], ["O", 0.0033, 0.3287, 0.6463], ["B", 0.8832, 0.2464, 0.392], ["Nd", 0.3502, 0.962, 0.9732], ["O", 0.5127, 0.0721, 0.6921], ["O", 0.167, 0.5408, 0.2812], ["O", 0.2457, 0.8221, 0.0674], ["Nd", 0.7523, 0.2238, 0.1464], ["O", 0.8848, 0.1513, 0.4564], ["O", 0.2141, 0.9403, 0.3973], ["Nd", 0.8794, 0.5271, 0.5865], ["Nd", 0.2473, 0.4613, 0.9908], ["O", 0.4714, 0.1742, 0.438], ["O", 0.5178, 0.8739, 0.8947], ["O", 0.3464, 0.5305, 0.1796], ["O", 0.7236, 0.0159, 0.0144], ["O", 0.9232, 0.9701, 0.6427]]}, "run_times": ["r²SCAN and HSE06 on the channel's crystal in our DFT code (4 atoms): 11 s on 16 vCPUs (Intel Xeon).", "melt, quench and vibrations of the glass with PET-MAD, 6 runs (115 atoms): 2,165 to 6,519 s each on 4 vCPUs (AMD EPYC).", "r²SCAN relaxation of the glass in our DFT code, 6 runs (115 atoms): 483 to 1,051 s each on 16 vCPUs (Intel Xeon).", "levels of the glass in our DFT code, once with HSE06 and twice with dielectric-dependent PBE0, 6 runs (115 atoms): 318 to 450 s each on 16 vCPUs (Intel Xeon).", "melt and quench of the insulator on the channel with PET-MAD, 10 runs (297 atoms): 1,228 to 1,714 s each on 16 vCPUs (AMD EPYC).", "r²SCAN relaxation of the stack in our DFT code, 10 runs (387 atoms): 677 to 1,624 s each on 16 vCPUs (Intel Xeon)."]}